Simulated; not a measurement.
{"formula": "FeCl3", "space_group": "R-3", "property": "electronic permittivity and Born charges", "method": {"name": "HSE06 perturbation theory, with the ions held, on the structure from r²SCAN+U+rVV10 (U = 2.5 eV on Fe), in its magnetic order", "program": "dft", "known_error": "In our tests of HSE06 on 15 magnetic insulators, beside four in which it gave no value or didn't finish, the electronic permittivity was typically 6% from the measured one, and no crystal's mean error was much over 10%, except in two compounds of Eu, whose values were 20 and 51% too high, but no tested crystal was made of layers or chains."}, "notes": ["The indices and the reflectance, at normal incidence, hold well below the gap and above the vibrations, and the polarisability is by Clausius and Mossotti's relation. A single permittivity is a mean over directions, and the single index and the reflectance follow from the mean electronic permittivity. The principal indices are listed lowest first, and the birefringence is their spread.", "Tensors have x along a and y in the plane of a and b, and a Born tensor is that of the atom at its site's listed position, with a row for each direction of the field.", "The structure's stability wasn't tested in HSE06.", "The remaining notes are on the crystal's structure and ground state.", "In our tests on five chlorides and bromides, the gap in r²SCAN with a U was up to 1.5 eV too narrow.", "r²SCAN+U+rVV10 can choose the wrong magnetic order, or give one to a crystal that really has none."], "values": {"electronic_permittivity": 4.04, "refractive_index": 2.01, "principal_refractive_indices": [1.821, 2.098, 2.098], "birefringence": 0.277, "reflectance_below_the_gap": 0.113, "electronic_polarisability_Å3_per_formula_unit": 11.1, "electronic_permittivity_tensor": [[4.4, 0, 0], [0, 4.4, 0], [0, 0, 3.32]], "born_charges_e": [{"site": "Fe", "mean": 3.31, "tensor": [[4.01, 0, 0], [0, 4.01, 0], [0, 0, 1.92]]}, {"site": "Cl", "mean": -1.1, "tensor": [[-1.69, -0.61, 0.12], [-0.61, -0.98, -0.21], [0.14, -0.23, -0.64]]}]}, "structure": {"cell": {"a": 6.071, "c": 17.353}, "sites": [["Fe", "6c", 0, 0, 0.1665], ["Cl", "18f", 0.0006, 0.3556, 0.4212]], "relaxed_in": "r²SCAN+U+rVV10 (U = 2.5 eV on Fe)", "starting_structure": "a measured one from the Crystallography Open Database"}, "ground_state": {"method": "r²SCAN+U+rVV10", "program": "dft", "energy_above_hull_meV_per_atom": 0, "magnetic_order": "antiferromagnetic"}, "run_times": {"this_property": ["HSE06 single point (16 atoms, 16 k-points, spin-polarised): 32 s on 16 vCPUs (AMD EPYC).", "HSE06 DFPT permittivity and Born charges with their ground state (16 atoms, 16 k-points, further k-points of its own for the field's response, spin-polarised): 3.3 min on 32 vCPUs (AMD EPYC).", "Together these used 1.9 vCPU-hours."]}}